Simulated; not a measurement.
{"formula": "YRu2B2", "space_group": "I4/mmm", "property": "Mössbauer parameters", "of": {"nucleus": "99Ru"}, "method": {"name": "r²SCAN", "program": "dft", "known_error": "In our tests its isomer shifts missed 11 measured ones by 0.06 mm/s on average, of a range of 1.9."}, "notes": ["The parameters are for atoms at rest. Velocities are for the γ ray of 89.4 keV. The coupling is eQVzz, for the excited level's tabulated quadrupole moment Q of +231 mb (Stone, IAEA, INDC(NDS)-0833, 2021).", "The isomer shift is against Ru metal, from the density at the nucleus by a straight line that is fitted to the measured shifts of 11 sites. Four of those are complex ions, which we calculated in salts of our own choice. We haven't compared this nucleus's calculated couplings with measured ones."], "structure": {"cell": {"a": 3.987, "c": 9.27}, "sites": [["Y", "2a", 0, 0, 0], ["Ru", "4d", 0, 0.5, 0.25], ["B", "4e", 0, 0, 0.3208]], "relaxed_in": "r²SCAN", "starting_structure": "a calculated one from the Alexandria database"}, "values": {"sites": {"Ru": {"isomer_shift_mm_per_s": -0.09, "quadrupole_coupling_mm_per_s": 1.19, "Vzz_1e21_V_per_m2": 15.3, "asymmetry": 0, "Vzz_axis": "along c"}}}, "ground_state": {"method": "r²SCAN", "program": "dft", "energy_above_hull_meV_per_atom": 63, "magnetic_order": "none"}, "notes_on_the_results": {"notes": ["By Löwdin's projections, Ru's d orbitals hold 7.32 electrons, and dxy + dx²−y² − (dxz + dyz)/2 − dz² is −0.33, with z along the axis of Vzz. These counts move charge from anions to cations, so they compare only between sites with like neighbours, and to about 0.03 electron. A positive imbalance makes Vzz more positive, but uneven p orbitals, which aren't counted, often outweigh it.", "The remaining notes are on the crystal's structure and ground state.", "The crystal lies 63 meV per atom above another structure of this formula, one built by analogy with a form of GdRu₂B₂, in space group Fddd."]}, "run_times": {"this_property": ["r²SCAN single point with electric field gradients, 2 runs (5 atoms): 18 s (3,087 k-points) and 27 s (5,400 k-points) on 4 vCPUs (Intel Xeon).", "r²SCAN single point (5 atoms, 1,200 k-points): 12 s on 4 vCPUs (Intel Xeon).", "Together these used 3.8 vCPU-minutes."]}}